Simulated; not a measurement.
{"formula": "RbKBeH4", "space_group": "Cmcm", "property": "Bader charges", "method": {"name": "r²SCAN, with Bader's analysis of the density", "program": "our DFT code", "known_error": "In our tests on over 100 crystals, our DFT code's and VASP's mean charges of an element differed by 0.01 e in the median, and by about 0.3 e at most, in perchlorates, where our DFT code's match a calculation with all the electrons."}, "notes": ["A Bader charge is not an oxidation state: in a salt it's usually smaller, and in an alloy it also counts how the atoms share the space.", "Our own script averages the atoms' charges, and gives any maximum of the density on a bond between two like atoms of a non-metal or metalloid to those atoms.", "The remaining notes are on the crystal's structure and ground state.", "The gap in r²SCAN is typically 20 to 30% too narrow, by our tests."], "values": {"mean_charges_e": {"Rb": 0.82, "K": 0.83, "Be": 1.61, "H": -0.81}, "mean_basin_volumes_Å3": {"Rb": 29.2, "K": 22.7, "Be": 2.2, "H": 15.5}}, "structure": {"cell": {"a": 5.281, "b": 9.766, "c": 9.032}, "sites": [["Rb", "4a", 0, 0, 0], ["K", "4c", 0, 0.2967, 0.25], ["Be", "4c", 0, 0.6328, 0.25], ["H", "8f", 0, 0.2812, 0.6166], ["H", "8g", 0.2219, 0.5479, 0.25]], "relaxed_in": "r²SCAN", "starting_structure": "a calculated one from the Alexandria database"}, "ground_state": {"method": "r²SCAN", "program": "our DFT code", "energy_above_hull_meV_per_atom": 40, "magnetic_order": "none"}, "run_times": {"this_property": ["Our DFT code, r²SCAN single point with Bader charges (14 atoms, 180 k-points): 12 s on 4 vCPUs (Intel Xeon)."]}}